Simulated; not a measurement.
{"formula": "CaPdSb", "space_group": "P-6m2", "property": "Bader charges", "method": {"name": "r²SCAN, with Bader's analysis of the density", "program": "our DFT code", "known_error": "In our tests on over 100 crystals, our DFT code's and VASP's mean charges of an element differed by 0.01 e in the median, and by about 0.3 e at most, in perchlorates, where our DFT code's match a calculation with all the electrons."}, "notes": ["A Bader charge is not an oxidation state: in a salt it's usually smaller, and in an alloy it also counts how the atoms share the space.", "Our own script averages the atoms' charges, and gives any maximum of the density on a bond between two like atoms of a non-metal or metalloid to those atoms.", "Electrons between the atoms, as in an electride, count as an atom's unless the density has a maximum there.", "The values leave out spin–orbit coupling."], "caution": "The crystal's structure or ground state is in some doubt; see the notes after the results.", "structure": {"cell": {"a": 4.6, "c": 3.827}, "sites": [["Ca", "1a", 0, 0, 0], ["Pd", "1d", "1/3", "2/3", 0.5], ["Sb", "1f", "2/3", "1/3", 0.5]], "relaxed_in": "r²SCAN", "starting_structure": "a calculated one from the Alexandria database"}, "values": {"mean_charges_e": {"Ca": 1.42, "Pd": -0.81, "Sb": -0.61}, "mean_basin_volumes_Å3": {"Ca": 13.9, "Pd": 25.6, "Sb": 30.7}}, "ground_state": {"method": "r²SCAN", "program": "our DFT code", "energy_above_hull_meV_per_atom": 43, "magnetic_order": "none"}, "notes_on_the_results": {"notes": ["The remaining notes are on the crystal's structure and ground state.", "The crystal lies 43 meV per atom above another structure of this formula, one from the Materials Project in space group Pnma."]}, "run_times": {"this_property": ["Our DFT code, r²SCAN single point with Bader charges (3 atoms, 4,050 k-points): 31 s on 4 vCPUs (Intel Xeon)."]}}